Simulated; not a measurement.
{"material": "Sb on AlGaN₂(0001)", "family": "contacts to nitride semiconductors", "design": {"semiconductor": "AlGaN2", "face": "(0001)", "contact": "Sb"}, "name": "Sb on AlGaN₂(0001)", "semiconductor": "AlGaN2", "semiconductor_face": "(0001)", "contact": "Sb", "contact_structure": "arsenic type", "contact_space_group": "R-3m", "spin": "none, so any magnetic order is left out", "terminating_element": null, "segregated_element": null, "method": "Periodic cells of alternating semiconductor and contact, each with two interfaces and its own orientation of the contact, which takes the strain. The learned potential PET-MAD chose each cell's endings and arrangement. Our DFT code then relaxed all but the semiconductor's middle in r²SCAN (PAW, 480 eV). A barrier joins r²SCAN's Fermi level to the bulk's HSE06 band edges through the electrostatic potential in that middle, with spin–orbit coupling in the valence edge. It is the named face's, and the interface energy is the mean of that face's and the opposite one's. The interface energy is against the bulk semiconductor and the strained contact, whose strain energy is the learned potential's, at the chemical potentials given, which are in the middle of any range that is left free, and against the pure element for any added atoms. That with no reservoir has each cell at the potentials that favour it least, of those that the two crystals allow with the difference between the two mixed elements held as given. A relaxation has settled once its forces are under 0.12 eV/Å and the next step promises under 0.03 eV, or once they are under 0.35 eV/Å and two steps have gained under 0.03 eV.", "check_against_measurements": {"summary": "This method failed its comparison with measurements on such contacts. Against published electron barriers of 13 contacts on GaN and AlN, it was 1.16 eV off (root mean square), though studies of n-type and p-type layers differ by more than that among themselves. Within one study, the difference between two contacts was 1.00 eV off, which is worse than the 0.42 eV of predicting none. AlGaN₂, BN, most compounds and interface energies are unchecked. That comparison came before the search was made to favour stoichiometric faces, and a rerun of most of its cases was still worse than predicting none. The calculated gaps of GaN and AlN are 3.15 and 5.61 eV, against a measured 3.43 (Liu et al., MRS Proceedings) and 6.02 (Physical Review B 82, 075208, 2010). So these values are this method's, and aren't known to be a real contact's.", "properties": {}}, "notes": ["across this face the ordered alloy is a stack of pure planes, and each face is tried with only three of its four endings, so which parent compound's layer the contact meets, and a surplus of up to a plane, needn't be a preference", "on this polar face the barrier is rough, as the potential's slope in the semiconductor's middle is followed in a straight line to the face", "every interface is clean and at 0 K; the search lets the outer 3 to 4 Å of each crystal mix, which for a reactive metal can take up most or all of the contact, as that may be only 11 Å thick", "the search is short and can miss the lowest arrangement, and the barriers have no image lowering or band bending", "the k-mesh is shifted to leave out the zone's centre, so states at a band's very edge aren't sampled; a negative barrier means that the Fermi level lies in the band, and its size is rough", "VASP supplied the band edges' small steps from the k-mesh to the true extrema, and the spin–orbit shift", "the two mixed elements' chemical potentials differ as the energies of formation of AlN and GaN do, or as nearly as the contact allows", "in choosing the cells, any more or less N than a stoichiometric face has was priced at whichever end of the semiconductor's range of chemical potentials favours it least", "AlGaN₂ is an ordered crystal, which stands for the alloy with equal parts", "the search could add or remove outer atoms, so the element that meets the contact needn't be the one that usually ends this face"], "electron_barrier_eV": 1.34, "hole_barrier_eV": 2.84, "hse06_band_gap_eV": 4.18, "interface_energy_J_per_m2": 1.28, "interface_energy_with_no_reservoir_J_per_m2": 1.28, "values_are": "means over the cells", "cells_without_a_result": 0, "barrier_standard_error_eV": 0.19, "barrier_standard_error_is": "from the 0.27 eV by which such a contact's cells usually scatter", "chemical_potentials_against_the_elements_eV": {"Al": -2.6, "Ga": -0.65, "N": -0.65, "Sb": 0.0}, "cells": [{"contact_face": "(0001)", "contact_strains_percent": [-4.1, -4.1], "area_angstrom2": 60.0, "formula": "Al28Ga35N63Sb28", "electron_barrier_eV": 1.32, "hole_barrier_eV": 2.86, "interface_energy_J_per_m2": 1.27, "rough_electron_barrier_at_the_opposite_face_eV": 1.55, "k_mesh": [4, 4, 1], "largest_force_eV_per_angstrom": 0.16, "relaxation_settled": true, "thickest_mixed_layer_angstrom": 0.0, "contact_atoms": 28, "contact_atoms_over_3.6_angstrom_from_the_semiconductors": 17, "structure_from_the_learned_potential": {"lattice_angstrom": [[-1.573, 8.172, 0.0], [-6.291, -5.448, 0.0], [-0.003, 2.229, 38.654]], "species": ["Sb", "Sb", "Sb", "Sb", "Sb", "Sb", "N", "N", "N", "N", "N", "N", "N", "Ga", "Ga", "Ga", "Ga", "Ga", "Ga", "Ga", "N", "N", "N", "N", "N", "N", "N", "Al", "Al", "Al", "Al", "Al", "Al", "Al", "N", "N", "N", "N", "N", "N", "N", "Ga", "Ga", "Ga", "Ga", "Ga", "Ga", "Ga", "N", "N", "N", "N", "N", "N", "N", "Al", "Al", "Al", "Al", "Al", "Al", "Al", "N", "N", "N", "N", "N", "N", "N", "Ga", "Ga", "Ga", "Ga", "Ga", "Ga", "Ga", "N", "N", "N", "N", "N", "N", "N", "Al", "Al", "Al", "Al", "Al", "Al", "Al", "N", "N", "N", "N", "N", "N", "N", "Ga", "Ga", "Ga", "Ga", "Ga", "Ga", "Ga", "N", "N", "N", "N", "N", "N", "N", "Al", "Al", "Al", "Al", "Al", "Al", "Al", "N", "N", "N", "N", "N", "N", "N", "Ga", "Ga", "Ga", "Ga", "Ga", "Ga", "Ga", "Sb", "Sb", "Sb", "Sb", "Sb", "Sb", "Sb", "Sb", "Sb", "Sb", "Sb", "Sb", "Sb", "Sb", "Sb", "Sb", "Sb", "Sb", "Sb", "Sb", "Sb", "Sb"], "cartesian_positions_angstrom": [[-6.184, 0.15, -12.673], [-1.744, 2.74, -12.665], [-3.239, 5.291, -12.668], [-3.204, 0.152, -12.664], [-7.689, 2.707, -12.665], [-4.648, -2.868, -12.634], [-3.162, 5.444, -10.53], [-3.148, 0.014, -10.525], [-6.289, 0.003, -10.529], [-1.579, 2.72, -10.525], [-7.852, 2.715, -10.531], [-4.713, -2.733, -10.496], [-4.718, 2.724, -10.478], [-1.575, -0.908, -9.873], [-1.574, 4.547, -9.861], [-4.716, -0.912, -9.851], [-6.299, -3.637, -9.851], [-3.2, 1.851, -9.844], [-6.233, 1.843, -9.847], [-4.719, 4.474, -9.836], [-1.572, -0.909, -7.926], [-1.573, 4.538, -7.918], [-4.719, -0.906, -7.911], [-6.291, -3.634, -7.911], [-3.133, 1.808, -7.888], [-6.303, 1.808, -7.89], [-4.716, 4.552, -7.882], [-4.718, 2.722, -7.319], [-3.142, 0.002, -7.312], [-3.147, 5.449, -7.312], [-1.573, 8.167, -7.312], [-4.714, -2.723, -7.308], [-6.294, 0.002, -7.309], [-1.574, 2.72, -7.308], [-4.722, -2.723, -5.429], [-6.292, -0.002, -5.43], [-3.146, -0.004, -5.432], [-4.72, 2.724, -5.432], [-0.005, 0.002, -5.432], [-1.572, 2.727, -5.43], [-3.142, 5.451, -5.432], [-6.292, -3.631, -4.752], [-1.573, 4.541, -4.751], [-4.719, -0.908, -4.752], [-6.292, 1.818, -4.756], [-1.573, -0.907, -4.751], [-3.147, 1.816, -4.756], [-4.718, 4.54, -4.757], [-6.291, -3.632, -2.798], [-1.573, 4.54, -2.798], [-4.718, -0.908, -2.798], [-6.291, 1.816, -2.798], [-1.573, -0.908, -2.798], [-3.145, 1.816, -2.798], [-4.718, 4.54, -2.798], [-4.718, -2.724, -2.226], [-6.291, 0.0, -2.226], [-3.145, 0.0, -2.226], [-4.718, 2.724, -2.226], [0.0, 0.0, -2.226], [-1.573, 2.724, -2.226], [-3.145, 5.448, -2.226], [-4.718, -2.724, -0.334], [-6.291, 0.0, -0.334], [-3.145, 0.0, -0.334], [-4.718, 2.724, -0.334], [0.0, 0.0, -0.334], [-1.573, 2.724, -0.334], [-3.145, 5.448, -0.334], [-6.291, -3.632, 0.334], [-1.573, 4.54, 0.334], [-4.718, -0.908, 0.334], [-6.291, 1.816, 0.334], [-1.573, -0.908, 0.334], [-3.145, 1.816, 0.334], [-4.718, 4.54, 0.334], [-6.291, -3.632, 2.3], [-1.573, 4.54, 2.3], [-4.718, -0.908, 2.3], [-6.291, 1.816, 2.3], [-1.573, -0.908, 2.3], [-3.145, 1.816, 2.3], [-4.718, 4.54, 2.3], [-4.718, -2.724, 2.872], [-6.291, 0.0, 2.872], [-3.145, 0.0, 2.872], [-4.718, 2.724, 2.872], [0.0, 0.0, 2.872], [-1.573, 2.724, 2.872], [-3.145, 5.448, 2.872], [-4.722, -2.724, 4.778], [-6.29, 0.003, 4.779], [-3.143, 0.001, 4.789], [-4.72, 2.724, 4.767], [-0.001, -0.003, 4.778], [-1.577, 2.724, 4.768], [-3.146, 5.45, 4.781], [-6.301, -3.632, 5.412], [-1.57, 4.535, 5.414], [-4.72, -0.908, 5.414], [-6.286, 1.822, 5.419], [-1.568, -0.909, 5.424], [-3.149, 1.828, 5.42], [-4.72, 4.535, 5.411], [-6.302, -3.636, 7.386], [-4.72, 4.529, 7.387], [-6.28, 1.827, 7.401], [-1.568, 4.527, 7.393], [-3.149, 1.833, 7.4], [-4.72, -0.906, 7.424], [-1.564, -0.911, 7.451], [-3.148, 0.033, 7.901], [-6.31, 0.018, 7.921], [-4.725, -2.752, 7.91], [-3.146, 5.409, 7.919], [-7.831, 2.742, 7.946], [-1.572, 2.715, 7.976], [-4.714, 2.731, 7.991], [-4.746, -2.759, 9.811], [-6.298, 0.024, 9.841], [-3.134, 5.411, 9.84], [-3.148, 0.028, 9.856], [-7.841, 2.735, 9.887], [-1.585, 2.703, 9.887], [-4.721, 2.748, 9.908], [-4.727, -0.932, 10.188], [-1.564, -0.926, 10.16], [-1.562, 4.522, 10.526], [-4.735, 4.559, 10.602], [-6.271, 1.823, 10.624], [-6.303, -3.624, 10.62], [-3.161, 1.852, 10.652], [-3.42, -2.465, 12.992], [-1.008, 4.524, 13.104], [-3.349, 1.331, 13.303], [-6.218, 1.717, 13.298], [-6.061, -3.548, 13.316], [-3.358, 3.949, 14.573], [-1.698, 2.19, 16.904], [-4.892, -0.515, 16.808], [-2.51, 6.34, 16.877], [-5.724, 3.569, 16.9], [-3.316, -2.313, 18.433], [-0.168, 0.393, 18.575], [-4.1, 1.752, 18.428], [-0.942, 4.498, 18.443], [-2.541, -0.06, 21.003], [-5.678, -2.775, 21.0], [-3.316, 4.021, 20.956], [-6.451, 1.305, 21.005], [-5.666, 3.582, 22.582], [-2.532, 6.281, 22.574], [-4.888, -0.518, 22.614], [-1.759, 2.22, 22.59]]}, "structure_relaxed_in_r2scan": {"lattice_angstrom": [[-1.573, 8.172, 0.0], [-6.291, -5.448, 0.0], [0.43, 2.206, 39.107]], "species": ["Sb", "Sb", "Sb", "Sb", "Sb", "Sb", "N", "N", "N", "N", "N", "N", "N", "Ga", "Ga", "Ga", "Ga", "Ga", "Ga", "Ga", "N", "N", "N", "N", "N", "N", "N", "Al", "Al", "Al", "Al", "Al", "Al", "Al", "N", "N", "N", "N", "N", "N", "N", "Ga", "Ga", "Ga", "Ga", "Ga", "Ga", "Ga", "N", "N", "N", "N", "N", "N", "N", "Al", "Al", "Al", "Al", "Al", "Al", "Al", "N", "N", "N", "N", "N", "N", "N", "Ga", "Ga", "Ga", "Ga", "Ga", "Ga", "Ga", "N", "N", "N", "N", "N", "N", "N", "Al", "Al", "Al", "Al", "Al", "Al", "Al", "N", "N", "N", "N", "N", "N", "N", "Ga", "Ga", "Ga", "Ga", "Ga", "Ga", "Ga", "N", "N", "N", "N", "N", "N", "N", "Al", "Al", "Al", "Al", "Al", "Al", "Al", "N", "N", "N", "N", "N", "N", "N", "Ga", "Ga", "Ga", "Ga", "Ga", "Ga", "Ga", "Sb", "Sb", "Sb", "Sb", "Sb", "Sb", "Sb", "Sb", "Sb", "Sb", "Sb", "Sb", "Sb", "Sb", "Sb", "Sb", "Sb", "Sb", "Sb", "Sb", "Sb", "Sb"], "cartesian_positions_angstrom": [[-6.16, 0.198, -12.681], [-1.797, 2.718, -12.67], [-3.272, 5.232, -12.695], [-3.221, 0.191, -12.65], [-7.607, 2.743, -12.684], [-4.623, -2.904, -12.689], [-3.165, 5.438, -10.536], [-3.152, 0.021, -10.51], [-6.281, 0.015, -10.528], [-1.587, 2.719, -10.527], [-7.845, 2.721, -10.541], [-4.709, -2.736, -10.467], [-4.716, 2.728, -10.392], [-1.57, -0.909, -9.9], [-1.573, 4.549, -9.88], [-4.718, -0.919, -9.855], [-6.292, -3.63, -9.86], [-3.193, 1.849, -9.824], [-6.242, 1.843, -9.835], [-4.724, 4.49, -9.823], [-1.571, -0.908, -7.928], [-1.571, 4.538, -7.916], [-4.721, -0.901, -7.896], [-6.296, -3.634, -7.9], [-3.128, 1.807, -7.858], [-6.31, 1.808, -7.864], [-4.713, 4.558, -7.851], [-4.718, 2.724, -7.33], [-3.14, -0.002, -7.316], [-3.143, 5.453, -7.317], [-1.579, 8.169, -7.314], [-4.717, -2.721, -7.315], [-6.295, 0.002, -7.311], [-1.572, 2.722, -7.309], [-4.722, -2.723, -5.421], [-6.291, -0.003, -5.42], [-3.144, -0.007, -5.422], [-4.719, 2.723, -5.424], [-0.006, 0.003, -5.421], [-1.57, 2.729, -5.419], [-3.138, 5.452, -5.423], [-6.292, -3.63, -4.757], [-1.571, 4.542, -4.755], [-4.718, -0.91, -4.758], [-6.291, 1.818, -4.764], [-1.572, -0.908, -4.755], [-3.147, 1.815, -4.766], [-4.717, 4.539, -4.767], [-6.291, -3.632, -2.798], [-1.573, 4.54, -2.798], [-4.718, -0.908, -2.798], [-6.291, 1.816, -2.798], [-1.573, -0.908, -2.798], [-3.145, 1.816, -2.798], [-4.718, 4.54, -2.798], [-4.718, -2.724, -2.226], [-6.291, 0.0, -2.226], [-3.145, 0.0, -2.226], [-4.718, 2.724, -2.226], [0.0, 0.0, -2.226], [-1.573, 2.724, -2.226], [-3.145, 5.448, -2.226], [-4.718, -2.724, -0.334], [-6.291, 0.0, -0.334], [-3.145, 0.0, -0.334], [-4.718, 2.724, -0.334], [0.0, 0.0, -0.334], [-1.573, 2.724, -0.334], [-3.145, 5.448, -0.334], [-6.291, -3.632, 0.334], [-1.573, 4.54, 0.334], [-4.718, -0.908, 0.334], [-6.291, 1.816, 0.334], [-1.573, -0.908, 0.334], [-3.145, 1.816, 0.334], [-4.718, 4.54, 0.334], [-6.291, -3.632, 2.3], [-1.573, 4.54, 2.3], [-4.718, -0.908, 2.3], [-6.291, 1.816, 2.3], [-1.573, -0.908, 2.3], [-3.145, 1.816, 2.3], [-4.718, 4.54, 2.3], [-4.718, -2.724, 2.872], [-6.291, 0.0, 2.872], [-3.145, 0.0, 2.872], [-4.718, 2.724, 2.872], [0.0, 0.0, 2.872], [-1.573, 2.724, 2.872], [-3.145, 5.448, 2.872], [-4.721, -2.725, 4.764], [-6.292, 0.003, 4.764], [-3.141, 0.004, 4.772], [-4.721, 2.72, 4.761], [0.001, -0.007, 4.771], [-1.578, 2.726, 4.762], [-3.143, 5.449, 4.775], [-6.3, -3.634, 5.415], [-1.565, 4.537, 5.43], [-4.721, -0.905, 5.416], [-6.285, 1.813, 5.437], [-1.573, -0.907, 5.433], [-3.15, 1.825, 5.431], [-4.721, 4.533, 5.417], [-6.308, -3.638, 7.365], [-4.724, 4.533, 7.37], [-6.279, 1.813, 7.406], [-1.561, 4.532, 7.395], [-3.158, 1.831, 7.394], [-4.723, -0.904, 7.368], [-1.572, -0.906, 7.427], [-3.178, 0.023, 7.936], [-6.28, -0.006, 7.989], [-4.733, -2.727, 7.921], [-3.148, 5.413, 7.926], [-7.833, 2.739, 7.952], [-1.576, 2.714, 7.983], [-4.72, 2.738, 8.008], [-4.765, -2.75, 9.761], [-6.254, -0.014, 9.889], [-3.141, 5.421, 9.828], [-3.169, 0.033, 9.84], [-7.84, 2.725, 9.872], [-1.593, 2.708, 9.88], [-4.725, 2.764, 9.915], [-4.678, -0.986, 10.583], [-1.582, -0.907, 10.157], [-1.564, 4.532, 10.528], [-4.771, 4.602, 10.594], [-6.27, 1.799, 10.614], [-6.29, -3.617, 10.585], [-3.167, 1.844, 10.634], [-3.596, -2.128, 12.848], [-1.133, 4.552, 13.143], [-3.395, 1.387, 13.315], [-6.264, 1.736, 13.292], [-6.071, -3.485, 13.278], [-3.373, 3.924, 14.728], [-1.829, 2.297, 16.721], [-4.974, -0.527, 16.924], [-2.536, 6.517, 17.209], [-5.9, 3.578, 17.184], [-3.402, -2.272, 18.6], [-0.195, 0.44, 19.069], [-4.085, 1.755, 18.44], [-1.053, 4.424, 18.493], [-2.581, 0.206, 21.654], [-5.616, -2.355, 21.634], [-3.333, 4.284, 21.473], [-6.513, 1.585, 21.201], [-5.732, 3.738, 22.962], [-2.424, 6.549, 22.998], [-4.845, -0.195, 23.355], [-1.729, 2.534, 23.107]]}}, {"contact_face": "(0001)", "contact_strains_percent": [-4.1, -4.1], "area_angstrom2": 60.0, "formula": "Al28Ga35N63Sb28", "electron_barrier_eV": 1.36, "hole_barrier_eV": 2.82, "interface_energy_J_per_m2": 1.28, "rough_electron_barrier_at_the_opposite_face_eV": 1.21, "k_mesh": [4, 4, 1], "largest_force_eV_per_angstrom": 0.099, "relaxation_settled": true, "thickest_mixed_layer_angstrom": 0.0, "contact_atoms": 28, "contact_atoms_over_3.6_angstrom_from_the_semiconductors": 17, "structure_from_the_learned_potential": {"lattice_angstrom": [[-1.573, 8.172, 0.0], [-6.291, -5.448, 0.0], [1.764, 1.497, 38.567]], "species": ["Sb", "Sb", "Sb", "Sb", "Sb", "Sb", "N", "N", "N", "N", "N", "N", "N", "Ga", "Ga", "Ga", "Ga", "Ga", "Ga", "Ga", "N", "N", "N", "N", "N", "N", "N", "Al", "Al", "Al", "Al", "Al", "Al", "Al", "N", "N", "N", "N", "N", "N", "N", "Ga", "Ga", "Ga", "Ga", "Ga", "Ga", "Ga", "N", "N", "N", "N", "N", "N", "N", "Al", "Al", "Al", "Al", "Al", "Al", "Al", "N", "N", "N", "N", "N", "N", "N", "Ga", "Ga", "Ga", "Ga", "Ga", "Ga", "Ga", "N", "N", "N", "N", "N", "N", "N", "Al", "Al", "Al", "Al", "Al", "Al", "Al", "N", "N", "N", "N", "N", "N", "N", "Ga", "Ga", "Ga", "Ga", "Ga", "Ga", "Ga", "N", "N", "N", "N", "N", "N", "N", "Al", "Al", "Al", "Al", "Al", "Al", "Al", "N", "N", "N", "N", "N", "N", "N", "Ga", "Ga", "Ga", "Ga", "Ga", "Ga", "Ga", "Sb", "Sb", "Sb", "Sb", "Sb", "Sb", "Sb", "Sb", "Sb", "Sb", "Sb", "Sb", "Sb", "Sb", "Sb", "Sb", "Sb", "Sb", "Sb", "Sb", "Sb", "Sb"], "cartesian_positions_angstrom": [[-4.648, -2.871, -12.662], [-7.699, 2.702, -12.662], [-3.236, 5.311, -12.662], [-1.728, 2.73, -12.662], [-6.197, 0.129, -12.662], [-3.211, 0.141, -12.663], [-7.851, 2.71, -10.524], [-4.718, -2.735, -10.521], [-3.164, 5.444, -10.522], [-1.583, 2.727, -10.518], [-6.284, 0.006, -10.52], [-3.141, 0.017, -10.522], [-4.719, 2.725, -10.484], [-1.573, -0.908, -9.868], [-6.301, -3.637, -9.856], [-1.574, 4.55, -9.856], [-4.711, -0.915, -9.856], [-6.231, 1.846, -9.843], [-4.723, 4.475, -9.843], [-3.202, 1.853, -9.843], [-1.573, -0.909, -7.922], [-6.29, -3.633, -7.915], [-1.572, 4.539, -7.915], [-4.718, -0.908, -7.914], [-4.718, 4.553, -7.887], [-6.301, 1.809, -7.888], [-3.132, 1.809, -7.887], [-4.718, 2.724, -7.318], [-3.142, 0.002, -7.312], [0.0, -0.005, -7.312], [-3.148, 5.449, -7.312], [-1.573, 2.721, -7.31], [-6.293, 0.003, -7.309], [-4.715, -2.724, -7.31], [-4.722, -2.722, -5.431], [-6.291, -0.003, -5.431], [-3.146, -0.003, -5.433], [-4.72, 2.724, -5.432], [-0.005, 0.004, -5.433], [-1.572, 2.726, -5.432], [-3.142, 5.451, -5.433], [-6.292, -3.63, -4.752], [-1.573, 4.541, -4.752], [-4.718, -0.907, -4.752], [-6.292, 1.817, -4.757], [-1.573, -0.907, -4.752], [-3.148, 1.817, -4.757], [-4.718, 4.54, -4.757], [-6.291, -3.632, -2.798], [-1.573, 4.54, -2.798], [-4.718, -0.908, -2.798], [-6.291, 1.816, -2.798], [-1.573, -0.908, -2.798], [-3.145, 1.816, -2.798], [-4.718, 4.54, -2.798], [-4.718, -2.724, -2.226], [-6.291, 0.0, -2.226], [-3.145, 0.0, -2.226], [-4.718, 2.724, -2.226], [0.0, 0.0, -2.226], [-1.573, 2.724, -2.226], [-3.145, 5.448, -2.226], [-4.718, -2.724, -0.334], [-6.291, 0.0, -0.334], [-3.145, 0.0, -0.334], [-4.718, 2.724, -0.334], [0.0, 0.0, -0.334], [-1.573, 2.724, -0.334], [-3.145, 5.448, -0.334], [-6.291, -3.632, 0.334], [-1.573, 4.54, 0.334], [-4.718, -0.908, 0.334], [-6.291, 1.816, 0.334], [-1.573, -0.908, 0.334], [-3.145, 1.816, 0.334], [-4.718, 4.54, 0.334], [-6.291, -3.632, 2.3], [-1.573, 4.54, 2.3], [-4.718, -0.908, 2.3], [-6.291, 1.816, 2.3], [-1.573, -0.908, 2.3], [-3.145, 1.816, 2.3], [-4.718, 4.54, 2.3], [-4.718, -2.724, 2.872], [-6.291, 0.0, 2.872], [-3.145, 0.0, 2.872], [-4.718, 2.724, 2.872], [0.0, 0.0, 2.872], [-1.573, 2.724, 2.872], [-3.145, 5.448, 2.872], [-4.719, -2.722, 4.767], [-6.294, -0.003, 4.777], [-3.146, 0.002, 4.781], [-4.716, 2.725, 4.779], [-0.002, 0.0, 4.793], [-1.573, 2.726, 4.768], [-3.149, 5.448, 4.778], [-6.291, -3.617, 5.416], [-1.577, 4.536, 5.419], [-4.72, -0.911, 5.416], [-6.283, 1.811, 5.413], [-1.58, -0.913, 5.42], [-3.138, 1.822, 5.421], [-4.726, 4.545, 5.417], [-4.721, -0.914, 7.392], [-4.726, 4.547, 7.394], [-6.287, -3.61, 7.392], [-1.577, 4.528, 7.399], [-3.132, 1.826, 7.407], [-6.277, 1.808, 7.421], [-1.585, -0.918, 7.442], [-6.286, -5.42, 7.866], [-4.694, 2.746, 7.926], [-6.295, -0.035, 7.932], [-3.18, 0.017, 7.931], [-3.147, 5.407, 7.947], [-4.716, -2.718, 7.983], [-1.56, 2.727, 7.99], [-6.291, -5.43, 9.779], [-6.289, -0.025, 9.849], [-4.705, 2.758, 9.849], [-3.165, 0.022, 9.865], [-3.147, 5.407, 9.887], [-4.727, -2.709, 9.887], [-1.558, 2.736, 9.912], [-6.283, 1.81, 10.165], [-1.577, -0.919, 10.13], [-3.134, 1.839, 10.556], [-6.28, -3.627, 10.616], [-4.723, -0.907, 10.617], [-4.751, 4.56, 10.632], [-1.556, 4.541, 10.659], [-5.992, -4.694, 13.043], [-3.684, 1.879, 13.132], [-1.366, 5.106, 13.303], [-4.793, -0.758, 13.298], [-4.892, 4.512, 13.335], [-1.332, 2.512, 14.602], [-2.185, 0.123, 16.914], [-5.282, -2.558, 16.938], [-3.012, 4.278, 16.919], [-6.118, 1.542, 16.837], [-6.901, -0.727, 18.454], [-3.766, 1.971, 18.461], [-6.11, -4.839, 18.484], [-2.961, -2.104, 18.597], [-2.18, 6.484, 21.033], [-5.293, 3.793, 21.034], [-1.417, 2.462, 20.996], [-4.542, -0.285, 20.969], [-5.338, -2.548, 22.563], [-2.185, 0.168, 22.566], [-6.095, 1.515, 22.598], [-2.963, 4.24, 22.699]]}, "structure_relaxed_in_r2scan": {"lattice_angstrom": [[-1.573, 8.172, 0.0], [-6.291, -5.448, 0.0], [1.669, 1.35, 38.814]], "species": ["Sb", "Sb", "Sb", "Sb", "Sb", "Sb", "N", "N", "N", "N", "N", "N", "N", "Ga", "Ga", "Ga", "Ga", "Ga", "Ga", "Ga", "N", "N", "N", "N", "N", "N", "N", "Al", "Al", "Al", "Al", "Al", "Al", "Al", "N", "N", "N", "N", "N", "N", "N", "Ga", "Ga", "Ga", "Ga", "Ga", "Ga", "Ga", "N", "N", "N", "N", "N", "N", "N", "Al", "Al", "Al", "Al", "Al", "Al", "Al", "N", "N", "N", "N", "N", "N", "N", "Ga", "Ga", "Ga", "Ga", "Ga", "Ga", "Ga", "N", "N", "N", "N", "N", "N", "N", "Al", "Al", "Al", "Al", "Al", "Al", "Al", "N", "N", "N", "N", "N", "N", "N", "Ga", "Ga", "Ga", "Ga", "Ga", "Ga", "Ga", "N", "N", "N", "N", "N", "N", "N", "Al", "Al", "Al", "Al", "Al", "Al", "Al", "N", "N", "N", "N", "N", "N", "N", "Ga", "Ga", "Ga", "Ga", "Ga", "Ga", "Ga", "Sb", "Sb", "Sb", "Sb", "Sb", "Sb", "Sb", "Sb", "Sb", "Sb", "Sb", "Sb", "Sb", "Sb", "Sb", "Sb", "Sb", "Sb", "Sb", "Sb", "Sb", "Sb"], "cartesian_positions_angstrom": [[-4.62, -2.917, -12.651], [-7.652, 2.706, -12.686], [-3.25, 5.304, -12.671], [-1.79, 2.727, -12.665], [-6.188, 0.154, -12.675], [-3.25, 0.193, -12.673], [-7.849, 2.716, -10.53], [-4.712, -2.738, -10.513], [-3.166, 5.439, -10.52], [-1.588, 2.723, -10.516], [-6.286, 0.008, -10.515], [-3.151, 0.021, -10.527], [-4.72, 2.724, -10.394], [-1.574, -0.904, -9.892], [-6.3, -3.638, -9.864], [-1.574, 4.547, -9.863], [-4.716, -0.912, -9.864], [-6.245, 1.84, -9.836], [-4.721, 4.482, -9.826], [-3.194, 1.846, -9.83], [-1.573, -0.908, -7.924], [-6.29, -3.632, -7.907], [-1.574, 4.536, -7.906], [-4.72, -0.909, -7.908], [-4.718, 4.56, -7.86], [-6.31, 1.806, -7.864], [-3.129, 1.804, -7.862], [-4.72, 2.722, -7.332], [-3.142, -0.004, -7.314], [-0.005, -0.004, -7.315], [-3.146, 5.453, -7.314], [-1.573, 2.72, -7.309], [-6.295, -0.0, -7.311], [-4.717, -2.722, -7.309], [-4.723, -2.724, -5.42], [-6.29, -0.004, -5.422], [-3.146, -0.008, -5.424], [-4.719, 2.723, -5.428], [-0.006, 0.003, -5.424], [-1.57, 2.726, -5.42], [-3.14, 5.451, -5.424], [-6.293, -3.632, -4.754], [-1.572, 4.54, -4.755], [-4.719, -0.91, -4.755], [-6.291, 1.817, -4.764], [-1.573, -0.908, -4.754], [-3.148, 1.815, -4.764], [-4.717, 4.538, -4.764], [-6.291, -3.632, -2.798], [-1.573, 4.54, -2.798], [-4.718, -0.908, -2.798], [-6.291, 1.816, -2.798], [-1.573, -0.908, -2.798], [-3.145, 1.816, -2.798], [-4.718, 4.54, -2.798], [-4.718, -2.724, -2.226], [-6.291, 0.0, -2.226], [-3.145, 0.0, -2.226], [-4.718, 2.724, -2.226], [0.0, 0.0, -2.226], [-1.573, 2.724, -2.226], [-3.145, 5.448, -2.226], [-4.718, -2.724, -0.334], [-6.291, 0.0, -0.334], [-3.145, 0.0, -0.334], [-4.718, 2.724, -0.334], [0.0, 0.0, -0.334], [-1.573, 2.724, -0.334], [-3.145, 5.448, -0.334], [-6.291, -3.632, 0.334], [-1.573, 4.54, 0.334], [-4.718, -0.908, 0.334], [-6.291, 1.816, 0.334], [-1.573, -0.908, 0.334], [-3.145, 1.816, 0.334], [-4.718, 4.54, 0.334], [-6.291, -3.632, 2.3], [-1.573, 4.54, 2.3], [-4.718, -0.908, 2.3], [-6.291, 1.816, 2.3], [-1.573, -0.908, 2.3], [-3.145, 1.816, 2.3], [-4.718, 4.54, 2.3], [-4.718, -2.724, 2.872], [-6.291, 0.0, 2.872], [-3.145, 0.0, 2.872], [-4.718, 2.724, 2.872], [0.0, 0.0, 2.872], [-1.573, 2.724, 2.872], [-3.145, 5.448, 2.872], [-4.716, -2.716, 4.76], [-6.294, 0.0, 4.76], [-3.15, 0.009, 4.771], [-4.714, 2.731, 4.761], [-0.004, 0.005, 4.773], [-1.575, 2.733, 4.761], [-3.146, 5.449, 4.768], [-6.292, -3.613, 5.418], [-1.571, 4.544, 5.436], [-4.726, -0.904, 5.432], [-6.281, 1.815, 5.413], [-1.583, -0.91, 5.422], [-3.142, 1.83, 5.434], [-4.724, 4.544, 5.43], [-4.734, -0.894, 7.393], [-4.729, 4.55, 7.39], [-6.288, -3.603, 7.37], [-1.569, 4.546, 7.401], [-3.14, 1.842, 7.4], [-6.276, 1.822, 7.362], [-1.592, -0.912, 7.403], [-6.272, -5.426, 7.869], [-4.726, 2.741, 7.982], [-6.298, 0.024, 7.993], [-3.18, 0.029, 7.937], [-3.149, 5.416, 7.959], [-4.721, -2.707, 7.991], [-1.557, 2.737, 8.003], [-6.289, -5.427, 9.72], [-6.289, 0.052, 9.885], [-4.72, 2.758, 9.866], [-3.168, 0.032, 9.851], [-3.135, 5.428, 9.886], [-4.719, -2.698, 9.88], [-1.542, 2.746, 9.914], [-6.319, 1.883, 10.588], [-1.563, -0.889, 10.125], [-3.138, 1.856, 10.55], [-6.266, -3.66, 10.6], [-4.737, -0.885, 10.595], [-4.735, 4.561, 10.629], [-1.53, 4.561, 10.648], [-5.779, -5.012, 12.87], [-3.604, 1.839, 13.156], [-1.317, 4.975, 13.336], [-4.746, -0.804, 13.272], [-4.874, 4.48, 13.336], [-1.301, 2.409, 14.679], [-2.162, 0.015, 16.972], [-5.172, -2.498, 17.032], [-2.864, 4.203, 16.748], [-6.034, 1.568, 16.802], [-6.886, -0.67, 18.41], [-3.671, 1.995, 18.402], [-6.052, -4.84, 18.433], [-2.877, -2.184, 18.735], [-2.255, 6.309, 21.362], [-5.376, 3.507, 21.342], [-1.438, 2.218, 21.311], [-4.56, -0.542, 21.199], [-5.346, -2.772, 22.862], [-2.288, -0.039, 22.892], [-6.153, 1.238, 22.932], [-3.023, 4.011, 22.916]]}}], "run_times": ["structure search with the learned potential PET-MAD, 2 runs (154 atoms): 458 to 816 s each on 16 vCPUs (Intel Xeon).", "r²SCAN relaxation in our DFT code, 2 runs (154 atoms): 404 to 436 s each on 16 vCPUs (AMD EPYC, Intel Xeon).", "r²SCAN single point in our DFT code (154 atoms): 453 s on 16 vCPUs (AMD EPYC).", "r²SCAN single point in our DFT code (154 atoms): 313 s on 16 vCPUs (Intel Xeon)."]}